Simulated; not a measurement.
{"formula": "SrSn2S3", "space_group": "P2_1/c", "property": "Mössbauer parameters", "of": {"nucleus": "119Sn"}, "method": {"name": "r²SCAN+rVV10", "program": "dft", "known_error": "In our tests its isomer shifts missed 27 measured ones by 0.12 mm/s on average, and its splittings were typically a quarter off, and too large for tin(II)."}, "notes": ["The parameters are for atoms at rest. Velocities are for the γ ray of 23.87 keV. The splitting has the sign of eQVzz, for the excited level's tabulated quadrupole moment Q of −132 mb (Stone, IAEA, INDC(NDS)-0833, 2021). A site's number counts its element's sites in the structure's order.", "The isomer shift is against CaSnO₃ or SnO₂, from the density at the nucleus by a straight line that is fitted to the measured shifts of 27 sites. How well it ranks similar crystals hasn't been tested.", "Spin–orbit coupling is left out, which can move the gradients at and beside Sn. In our tests it moved some heavy elements' by next to nothing, and Bi's in Bi₂Se₃ by over half.", "The remaining notes are on the crystal's structure and ground state.", "The gap in r²SCAN+rVV10 is typically 20 to 30% too narrow, by our tests."], "structure": {"cell": {"a": 6.055, "b": 12.455, "c": 8.279, "beta": 84.02}, "sites": [["Sr", "4e", 0.2567, 0.0856, 0.3815], ["Sn", "4e", 0.2504, 0.7624, 0.8907], ["Sn", "4e", 0.2566, 0.084, 0.8879], ["S", "4e", 0.2436, 0.5757, 0.1576], ["S", "4e", 0.3255, 0.2417, 0.6437], ["S", "4e", 0.3164, 0.5867, 0.6318]], "relaxed_in": "r²SCAN+rVV10", "starting_structure": "a calculated one from the Alexandria database"}, "values": {"sites": {"Sn1": {"isomer_shift_mm_per_s": 3.48, "quadrupole_splitting_mm_per_s": 1.49, "Vzz_1e21_V_per_m2": -18.0, "asymmetry": 0.11, "Vzz_axis": "at 14° to its shortest bond (to S)"}, "Sn2": {"isomer_shift_mm_per_s": 3.46, "quadrupole_splitting_mm_per_s": 1.32, "Vzz_1e21_V_per_m2": -15.9, "asymmetry": 0.1, "Vzz_axis": "at 15° to its shortest bond (to S)"}}, "mean_isomer_shift_mm_per_s": 3.47}, "ground_state": {"method": "r²SCAN+rVV10", "program": "dft", "energy_above_hull_meV_per_atom": 52, "magnetic_order": "none"}, "notes_on_the_results": {"notes": ["By Löwdin's projections, Sn1's valence shell holds 1.79 s and 1.70 p electrons, of which the p orbital along the axis of Vzz holds 0.67 electrons, and the two across it 0.52 each on average; Sn2's valence shell holds 1.79 s and 1.73 p electrons, of which the p orbital along the axis of Vzz holds 0.67 electrons, and the two across it 0.53 each on average. These counts move charge from anions to cations, so they compare only between sites with like neighbours, and to about 0.03 electron. In our tests an imbalance of under 0.2 electron followed the gradient poorly. In a few test crystals an s electron was worth about +3.6 mm/s of shift, and a p electron −0.4."]}, "run_times": {"this_property": ["r²SCAN+rVV10 single point with electric field gradients (24 atoms, 72 k-points): 16 s on 16 vCPUs (AMD EPYC).", "r²SCAN+rVV10 single point (24 atoms, 72 k-points): 24 s on 16 vCPUs (AMD EPYC).", "Together these used 11 vCPU-minutes."]}}